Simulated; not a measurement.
{"formula": "Al2VF9", "space_group": "P-3m1", "property": "electronic permittivity and Born charges", "method": {"name": "HSE06 perturbation theory, with the ions held, on the structure from r²SCAN+U (U = 1 eV on V), in its magnetic order and averaged over that order's domains", "program": "dft", "known_error": "In our tests of HSE06 on 15 magnetic insulators, beside four in which it gave no value or didn't finish, the electronic permittivity was typically 6% from the measured one, and no crystal's mean error was much over 10%, except in two compounds of Eu, whose values were 20 and 51% too high."}, "notes": ["The indices and the reflectance, at normal incidence, hold well below the gap and above the vibrations, and the polarisability is by Clausius and Mossotti's relation. A single permittivity is a mean over directions, and the single index and the reflectance follow from the mean electronic permittivity. The principal indices are listed lowest first, and the birefringence is their spread.", "Tensors have x along a and y in the plane of a and b, and a Born tensor is that of the atom at its site's listed position, with a row for each direction of the field. An element's sites are numbered in the structure's order.", "The structure's stability wasn't tested in HSE06.", "The remaining notes are on the crystal's structure and ground state.", "In our tests on five chlorides and bromides, the gap in r²SCAN with a U was up to 1.5 eV too narrow. We have tested no fluoride, whose gap may be several eV too narrow.", "r²SCAN+U can choose the wrong magnetic order, or give one to a crystal that really has none."], "caution": "The crystal's structure or ground state is in some doubt; see the notes after the results.", "values": {"electronic_permittivity": 1.97, "refractive_index": 1.4, "principal_refractive_indices": [1.402, 1.402, 1.404], "birefringence": 0.001, "reflectance_below_the_gap": 0.028, "electronic_polarisability_Å3_per_formula_unit": 8.77, "electronic_permittivity_tensor": [[1.97, 0, 0], [0, 1.97, 0], [0, 0, 1.97]], "born_charges_e": [{"site": "Al", "mean": 3.21, "tensor": [[3.19, 0, 0], [0, 3.19, 0], [0, 0, 3.25]]}, {"site": "V", "mean": 3.33, "tensor": [[3.35, 0, 0], [0, 3.35, 0], [0, 0, 3.31]]}, {"site": "F1", "mean": -1.04, "tensor": [[-0.72, 0, 0], [0, -1.31, -0.39], [0, -0.51, -1.08]]}, {"site": "F2", "mean": -1.11, "tensor": [[-1.35, 0.41, -0.62], [0.41, -0.87, 0.36], [-0.55, 0.32, -1.1]]}]}, "structure": {"cell": {"a": 5.207, "c": 6.418}, "sites": [["Al", "2d", "1/3", "2/3", 0.3427], ["V", "1a", 0, 0, 0], ["F", "3f", 0.5, 0, 0.5], ["F", "6i", 0.1723, 0.8277, 0.178]], "relaxed_in": "r²SCAN+U (U = 1 eV on V)", "starting_structure": "a calculated one, made by putting other elements into a structure from the Materials Project or the Crystallography Open Database and relaxing it with the learned potential PET-OMat"}, "ground_state": {"method": "r²SCAN+U", "program": "dft", "energy_above_hull_meV_per_atom": 22, "magnetic_order": "ferromagnetic", "kind_of_order_is_decided_in_this_method": false}, "notes_on_the_results": {"notes": ["The remaining notes are on the crystal's structure and ground state.", "The magnetic order is undecided, since the lowest states are too close to rank with confidence.", "The gap depends on the order: in r²SCAN+U and on the same k-points, another state, with opposed spins and no net moment, has a gap that is 0.10 eV wider."]}, "run_times": {"this_property": ["HSE06 single point (12 atoms, 36 k-points, spin-polarised): 93 s on 16 vCPUs (Intel Xeon).", "HSE06 DFPT permittivity and Born charges with their ground state (12 atoms, 36 k-points, further k-points of its own for the field's response, spin-polarised): 10 min on 16 vCPUs (Intel Xeon).", "Together these used 3.1 vCPU-hours."]}}